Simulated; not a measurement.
{"material": "amorphous SiO₂/largely crystalline HfO₂ with an oxide layer of 75% C and 25% Lu", "family": "dipole layers between amorphous silica and largely crystalline hafnia", "design": {"dopant": "Lu", "codopant": "C", "share": 75}, "added_cations_1e14_per_cm2": {"C": 5.44, "Lu": 1.81}, "method": "Learned potentials made this structure. NEP89 quenched the two films, and PET-MAD relaxed them, and then, with every mass set to 25 u, melted the middle of the stack at 5000 K, held it at 3200 K for 4.5 ps, cooled it to 1400 K in 9 ps and then to 100 K, and relaxed it. r²SCAN at 500 eV (PAW, Γ point, dipole correction) then relaxed it for up to 12 steps, towards 0.12 eV/Å. Atoms tagged 0 stayed where the potentials put them, and those tagged 2 moved as one body. The undoped stacks' and crystalline oxides' values were calculated beforehand in the DFT code, with the same PAW files. A threshold shift is the vacuum step of a blank, which is the same stack with a layer of HfO₂, less this stack's. In trials with C alone, no chain of bonds joined the silica to the hafnia in 12 of 16 cells. The shift of such a cell is that of two separate faces with the oxide between them, and not of a bonded gate stack. About half of the carbon was free CO₂.", "check_against_measurements": "This method missed its check: for six elements, differences between mean shifts were 0.32 V off, where 0.25 was allowed and predicting no change gives 0.44. That supports a large change's direction, and not its size. The other quantities are unchecked. No measured shift was compared for C. No measured shift was compared for Lu.", "limits": "There is no silicon channel, gate metal or fixed charge, and the layer was put at the interface by hand. The potentials have no explicit long-range electrostatics. PET-MAD's energies favour large dipoles more than r²SCAN's do, so it probably exaggerates differences between layers. The slab's free faces can set its gap. The melt's height is fixed by an assumed volume for each oxide, which the added thickness mostly repeats.", "note": "This is one small glass. Its step scatters from glass to glass by 0.6 to 1.2 V, depending on the layer, so only the mean of many is a prediction. A state's shares are as the DFT code divides it among the atoms, and another division would give other shares.", "zero_of_the_shifts": "The blank only adds HfO₂ to HfO₂, which should shift nothing, yet its vacuum step lies 0.26 ± 0.05 V from that of the stack with no layer, for an unknown cause. So the zero of these shifts is unsure by about that much, and those from the blank were mostly more negative than the measured ones.", "threshold_shift_of_all_cells_V": {"mean": -0.466, "standard_error": 0.112, "cells": 119, "mean_from_the_stack_with_no_layer": -0.196}, "r2SCAN": {"vacuum_step_hafnia_less_silica_eV": -0.593, "slab_gap_eV": 4.357, "highest_filled_state_shares": {"Si": 0.0, "O": 0.95, "Hf": 0.05, "C": 0.0, "Lu": 0.0}, "lowest_empty_state_shares": {"Si": 0.01, "O": 0.41, "Hf": 0.56, "C": 0.01, "Lu": 0.0}, "threshold_shift_V": -0.916, "largest_force_left_eV_per_angstrom": 0.089, "dopants": {"C": {"effective_coordination_number": 2.3, "oxygen_bond_angstrom": 1.201, "share_of_its_oxygens_on_Si": 0.07, "share_of_its_oxygens_on_Hf": 0.14}, "Lu": {"effective_coordination_number": 5.6, "oxygen_bond_angstrom": 2.233, "share_of_its_oxygens_on_Si": 0.0, "share_of_its_oxygens_on_Hf": 0.67}}, "Si_O_Si_bridges": 47, "oxygens_on_one_Si": 2, "O_O_bonds": 0}, "structure_from_the_learned_potentials": {"cell_angstrom": [10.5, 10.5, 30.0], "elements": "Si O O O O O O Si O Si O O Si O Si Si O O O O O O O Si O Si Si Si O Si O O Si O Si O O O Si Si O O O O O O Si Si O O O O O O Si Si O O O O O Si Si O O O O Si O Si O Si O Hf Hf O Hf Hf Hf O O Hf Hf O O Hf Hf O Hf O O O O O O O Hf O Hf Hf O O O Hf O O O O O O Hf O O Hf O O O Hf O O O Hf O O O Hf O Hf O O O O O O O Hf Hf O Hf Hf O O O O O O O C Lu C O O O O Lu C O C O C O O O C O O O", "tags": "00010101010100010110011010101001110000010110100111100011001011001011111012222121222122121121212221111221221122111111122222211221112121211221211111111111111111111111111", "positions_angstrom": [[4.192, 7.309, 6.298], [10.113, 2.678, 6.974], [5.676, 0.878, 5.176], [4.296, 4.56, 12.2], [7.445, 2.252, 6.681], [5.585, 1.186, 18.669], [2.158, 2.069, 6.452], [5.227, 8.431, 11.916], [2.629, 6.923, 6.07], [1.11, 2.518, 12.552], [1.363, 6.406, 8.399], [2.344, 5.682, 10.797], [7.486, 5.762, 8.632], [6.693, 7.176, 8.519], [5.198, 10.013, 5.995], [8.25, 0.347, 9.778], [8.448, 8.192, 6.431], [7.679, 5.247, 10.159], [8.844, 7.277, 11.445], [10.499, 6.681, 6.031], [5.989, 3.708, 5.308], [3.683, 2.738, 10.473], [0.789, 7.77, 10.807], [3.377, 1.341, 7.248], [9.986, 9.255, 12.84], [1.363, 6.176, 6.771], [9.414, 0.26, 12.487], [5.959, 2.256, 6.058], [6.489, 7.841, 12.85], [1.162, 3.162, 7.134], [6.44, 9.789, 7.016], [8.848, 4.953, 12.622], [1.074, 6.335, 10.015], [9.418, 0.238, 10.876], [8.837, 1.728, 7.279], [5.156, 6.067, 5.938], [8.263, 9.516, 8.834], [6.666, 4.734, 7.678], [5.213, 7.354, 9.136], [10.126, 5.207, 13.655], [4.788, 8.552, 5.392], [5.435, 2.076, 12.375], [4.762, 6.014, 9.949], [4.737, 2.256, 7.158], [6.825, 0.641, 10.516], [1.644, 3.34, 8.69], [6.424, 5.077, 6.084], [6.345, 0.725, 12.071], [7.808, 0.573, 12.899], [2.743, 2.453, 12.937], [0.614, 3.933, 13.238], [8.926, 6.031, 7.949], [8.643, 1.626, 8.886], [3.774, 10.405, 6.664], [4.063, 2.93, 12.04], [8.886, 5.671, 11.153], [4.245, 7.67, 7.896], [7.83, 5.786, 5.584], [5.381, 8.486, 10.299], [1.404, 4.589, 6.448], [0.243, 6.677, 13.174], [10.242, 7.829, 12.092], [8.938, 6.659, 6.438], [8.978, 0.225, 6.666], [0.007, 1.371, 13.049], [2.813, 1.052, 8.745], [10.3, 5.377, 10.379], [2.307, 2.294, 9.736], [1.184, 2.224, 10.931], [3.861, 5.868, 11.305], [4.055, 7.289, 12.144], [8.029, 9.513, 7.224], [7.651, 6.673, 20.67], [9.574, 1.426, 24.397], [4.326, 9.26, 23.296], [0.827, 7.821, 24.821], [6.075, 1.424, 24.398], [2.604, 6.082, 17.708], [9.574, 6.676, 24.396], [3.844, 2.102, 16.268], [2.576, 8.143, 23.004], [7.824, 9.262, 23.3], [2.576, 6.672, 24.393], [4.32, 7.502, 17.555], [0.822, 5.38, 24.763], [0.825, 4.009, 23.295], [7.943, 3.028, 19.224], [7.82, 5.382, 24.77], [2.572, 0.543, 20.7], [2.647, 2.013, 19.209], [7.826, 2.575, 24.823], [8.066, 7.356, 17.659], [6.075, 2.895, 23.008], [9.986, 7.172, 19.789], [7.826, 7.824, 24.824], [4.324, 7.821, 24.822], [7.824, 4.012, 23.298], [7.91, 4.123, 21.111], [8.111, 8.234, 19.534], [6.048, 0.164, 20.669], [7.85, 9.52, 21.164], [2.575, 2.892, 23.003], [4.323, 2.572, 24.822], [4.136, 8.255, 19.45], [7.82, 0.133, 24.772], [9.563, 0.173, 22.813], [4.474, 4.085, 21.153], [3.397, 4.496, 18.485], [0.828, 2.571, 24.821], [2.571, 0.168, 22.811], [9.466, 5.487, 20.733], [6.145, 4.056, 19.098], [4.47, 1.461, 20.897], [4.379, 3.007, 19.493], [6.172, 9.029, 19.158], [3.034, 4.166, 15.6], [9.779, 0.318, 15.874], [0.826, 9.259, 23.295], [9.574, 8.147, 23.008], [6.07, 0.172, 22.812], [0.822, 0.13, 24.765], [4.325, 4.01, 23.295], [2.572, 5.418, 22.811], [7.327, 1.921, 17.511], [0.578, 4.365, 20.986], [6.075, 6.673, 24.397], [6.069, 5.421, 22.81], [6.046, 5.358, 20.74], [0.818, 9.494, 21.085], [6.7, 3.748, 14.901], [4.326, 0.13, 24.768], [0.672, 7.52, 17.347], [6.076, 8.146, 23.009], [4.32, 9.479, 21.131], [9.563, 5.422, 22.811], [9.798, 6.071, 17.186], [9.633, 0.559, 20.657], [9.575, 2.897, 23.008], [2.575, 1.423, 24.395], [0.863, 8.566, 19.198], [4.325, 5.379, 24.766], [9.78, 5.376, 15.25], [0.904, 4.948, 17.701], [2.354, 7.111, 19.374], [6.344, 0.016, 16.901], [9.697, 2.048, 19.13], [5.854, 5.687, 15.845], [3.423, 3.122, 15.929], [6.224, 8.302, 16.772], [6.428, 1.02, 17.646], [9.056, 4.74, 18.763], [5.27, 10.006, 12.345], [2.107, 8.858, 14.506], [2.584, 6.777, 15.402], [0.948, 3.251, 19.236], [6.29, 4.721, 15.361], [9.583, 9.693, 19.097], [6.422, 8.06, 14.17], [7.444, 7.886, 14.876], [10.432, 1.217, 16.188], [4.84, 6.786, 20.436], [7.648, 1.465, 20.52], [5.318, 8.408, 14.702], [2.346, 7.828, 14.947], [0.601, 2.12, 16.5], [2.572, 9.712, 19.111], [0.849, 1.551, 20.959]]}, "structure_after_r2SCAN": {"cell_angstrom": [10.5, 10.5, 30.0], "elements": "Si O O O O O O Si O Si O O Si O Si Si O O O O O O O Si O Si Si Si O Si O O Si O Si O O O Si Si O O O O O O Si Si O O O O O O Si Si O O O O O Si Si O O O O Si O Si O Si O Hf Hf O Hf Hf Hf O O Hf Hf O O Hf Hf O Hf O O O O O O O Hf O Hf Hf O O O Hf O O O O O O Hf O O Hf O O O Hf O O O Hf O O O Hf O Hf O O O O O O O Hf Hf O Hf Hf O O O O O O O C Lu C O O O O Lu C O C O C O O O C O O O", "tags": "00010101010100010110011010101001110000010110100111100011001011001011111012222121222122121121212221111221221122111111122222211221112121211221211111111111111111111111111", "positions_angstrom": [[4.192, 7.309, 6.298], [10.113, 2.678, 6.974], [5.676, 0.878, 5.176], [4.365, 4.464, 12.17], [7.445, 2.252, 6.681], [6.296, 0.234, 18.11], [2.158, 2.069, 6.452], [5.252, 8.35, 11.849], [2.629, 6.923, 6.07], [1.225, 2.307, 12.467], [1.363, 6.406, 8.399], [2.425, 5.569, 10.743], [7.486, 5.762, 8.632], [6.693, 7.176, 8.519], [5.198, 10.013, 5.995], [8.284, 0.334, 9.783], [8.448, 8.192, 6.431], [7.709, 5.18, 10.119], [8.967, 7.15, 11.372], [10.499, 6.681, 6.031], [5.989, 3.708, 5.308], [3.724, 2.724, 10.431], [0.899, 7.669, 10.812], [3.377, 1.341, 7.248], [10.068, 9.126, 12.788], [1.363, 6.176, 6.771], [9.489, 0.129, 12.465], [5.959, 2.256, 6.058], [6.658, 7.644, 12.382], [1.162, 3.162, 7.134], [6.44, 9.789, 7.016], [8.946, 4.759, 12.476], [1.146, 6.25, 10.002], [9.468, 0.185, 10.856], [8.837, 1.728, 7.279], [5.156, 6.067, 5.938], [8.263, 9.516, 8.834], [6.666, 4.734, 7.678], [5.213, 7.354, 9.136], [10.272, 4.967, 13.437], [4.788, 8.552, 5.392], [5.5, 1.971, 12.369], [4.839, 5.984, 9.941], [4.737, 2.256, 7.158], [6.867, 0.575, 10.545], [1.644, 3.34, 8.69], [6.424, 5.077, 6.084], [6.42, 0.611, 12.108], [7.894, 0.44, 12.902], [2.848, 2.24, 12.856], [0.798, 3.787, 12.957], [8.926, 6.031, 7.949], [8.643, 1.626, 8.886], [3.774, 10.405, 6.664], [4.139, 2.833, 11.997], [8.965, 5.558, 11.06], [4.245, 7.67, 7.896], [7.83, 5.786, 5.584], [5.252, 8.536, 10.237], [1.404, 4.589, 6.448], [0.327, 6.492, 13.105], [10.331, 7.69, 12.074], [8.938, 6.659, 6.438], [8.978, 0.225, 6.666], [0.117, 1.207, 13.03], [2.813, 1.052, 8.745], [10.378, 5.268, 10.295], [2.341, 2.281, 9.706], [1.243, 2.023, 10.863], [3.929, 5.778, 11.283], [4.092, 7.204, 12.118], [8.029, 9.513, 7.224], [8.37, 5.666, 20.155], [10.271, 0.388, 23.837], [5.023, 8.221, 22.736], [1.525, 6.782, 24.26], [6.772, 0.386, 23.837], [3.273, 5.112, 17.167], [10.271, 5.637, 23.836], [4.73, 1.411, 15.818], [3.273, 7.104, 22.443], [8.521, 8.224, 22.739], [3.273, 5.634, 23.833], [4.97, 6.492, 17.038], [1.519, 4.341, 24.202], [1.522, 2.97, 22.734], [8.637, 2.008, 18.666], [8.517, 4.344, 24.209], [3.271, -0.453, 20.158], [3.341, 1.005, 18.659], [8.523, 1.536, 24.263], [8.679, 6.457, 17.164], [6.773, 1.856, 22.448], [10.652, 6.097, 19.085], [8.524, 6.785, 24.264], [5.022, 6.782, 24.262], [8.521, 2.974, 22.737], [8.608, 3.096, 20.553], [8.772, 7.249, 19.039], [6.729, -0.822, 20.12], [8.521, 8.527, 20.621], [3.272, 1.854, 22.442], [5.02, 1.533, 24.262], [4.804, 7.236, 18.939], [8.517, -0.906, 24.212], [10.26, -0.865, 22.252], [5.183, 3.076, 20.585], [4.039, 3.496, 17.939], [1.525, 1.532, 24.261], [3.268, -0.87, 22.251], [10.159, 4.457, 20.192], [6.838, 3.059, 18.526], [5.163, 0.464, 20.338], [5.069, 2.011, 18.924], [6.841, 8.06, 18.598], [4.121, 3.556, 15.166], [10.584, -0.635, 15.717], [1.523, 8.22, 22.735], [10.271, 7.108, 22.448], [6.768, -0.867, 22.252], [1.519, -0.909, 24.204], [5.022, 2.971, 22.735], [3.269, 4.38, 22.25], [8.022, 0.964, 16.921], [1.269, 3.343, 20.395], [6.772, 5.634, 23.836], [6.766, 4.383, 22.25], [6.758, 4.331, 20.189], [1.506, 8.45, 20.555], [7.535, 2.943, 14.589], [5.023, -0.909, 24.207], [1.409, 6.633, 16.831], [6.773, 7.107, 22.448], [5.012, 8.475, 20.578], [10.26, 4.384, 22.251], [10.44, 5.247, 16.906], [10.322, -0.44, 20.118], [10.272, 1.858, 22.448], [3.272, 0.385, 23.834], [1.571, 7.588, 18.669], [5.022, 4.34, 24.206], [9.993, 4.829, 15.008], [1.57, 4.017, 17.117], [3.036, 6.108, 18.87], [6.997, -0.915, 16.312], [10.394, 1.037, 18.56], [6.804, 4.99, 15.398], [4.409, 2.477, 15.509], [6.851, 7.371, 16.318], [7.116, 0.074, 17.066], [9.728, 3.719, 18.243], [5.372, 9.875, 12.422], [2.603, 8.25, 14.501], [3.132, 6.014, 14.845], [1.656, 2.27, 18.608], [7.197, 3.975, 14.981], [10.271, 8.674, 18.593], [6.773, 7.556, 13.71], [7.885, 7.324, 14.234], [11.265, 0.271, 15.927], [5.584, 5.779, 19.872], [8.347, 0.461, 19.972], [5.716, 7.712, 14.402], [2.86, 7.144, 14.681], [1.471, 1.182, 16.125], [3.261, 8.723, 18.565], [1.539, 0.525, 20.404]]}, "run_times": ["melt and quench of 2 cells with the learned potential PET-MAD, 64 runs (167 atoms): 2,391 to 5,762 s each on 4 vCPUs (AMD EPYC, Intel Xeon).", "r²SCAN relaxation, 122 runs (167 atoms): 195 to 1,183 s each on 16 vCPUs (AMD EPYC, Intel Xeon).", "HSE06 single point, 4 runs (167 atoms): 502 to 599 s each on 16 vCPUs (AMD EPYC).", "r²SCAN relaxation (167 atoms): 534 s on 16 vCPUs (AMD EPYC)."]}